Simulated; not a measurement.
{"material": "amorphous Si₀.₈Nb₀.₂O₂.₁ on GaN", "family": "amorphous insulators on GaN and silicon carbide", "design": {"channel": "GaN", "host": "Si", "guest": "Nb", "share": 0.2, "nitrogen": 0}, "what": "one cell of amorphous Si₀.₈Nb₀.₂O₂.₁", "formula": "Nb8O84Si32", "method": "Quenched from the melt with the learned potential PET-MAD, which also gave the vibrations, and relaxed with its cell in r²SCAN (our DFT code). The gap with vibrations is from one snapshot, so its difference from the gap at rest is noisy. A gap is at Γ. It passes over one filled level for every 20 anions, and up to as many empty ones that are spread over fewer than ten atoms. The optical permittivity is from r²SCAN in VASP.", "check_against_measurements": {"summary": "Barriers for holes were compared with 18 photoemission values from three groups, mostly of simple oxides on GaN. A change of insulator within one group's values was 0.63 eV off, against 1.03 eV for predicting no change, but among the metal oxides alone it was hardly better than predicting no change. Barriers for electrons failed the same check (1.6 eV off, no better than no change), and oxynitrides, the interface's own dipole and the other properties are unchecked.", "properties": {"barrier for holes": {"bar": "missed, with an error in a change of 0.63 eV, where 0.5 was allowed and predicting no change gives 1.03", "least_change_taken_as_resolved": "0.65 eV"}}, "failed": {"barrier for electrons": "an error in a change of 1.63 eV, against a bar of 0.50 and 1.60 for predicting no change"}}, "known_limit": "Against 12 measured cases on GaN and SiC, ten of this method's conduction edges were within about 0.8 eV, as often high as low. MgO's was about 3 eV too low, and that of an oxide of Al and Ti 1.5 eV too high. So a change in the barrier for electrons between insulators was no better than predicting none.", "caveats": ["By our own rule, a cell is partly crystallised if its cations' strongest Bragg peak is over half a perfect crystal's. Glassy ones have 0.15 to 0.4 of it, and some lie between.", "The hybrid's gaps of these glasses can miss those of real films by about 2 eV either way. Silica's is 9.9 eV against a measured 8.9 (Afanas'ev and Stesmans, 2000), and MgO's barriers on GaN are 2.3 eV for holes and 0.1 for electrons, against a measured 1.2 and 2.8 (Supardan and colleagues, 2019)."], "quench_ps": 13.8, "partly_crystallised": false, "density_g_cm3": 2.647, "optical_permittivity_zz": 2.505, "gap_ev": {"r2scan": 4.402, "hse06": 5.548, "dielectric_dependent_pbe0": 7.799, "dielectric_dependent_pbe0_with_vibrations": 7.427}, "cations": {"Nb": {"anions_around": 5.0, "median_bond_angstrom": 1.93}, "Si": {"anions_around": 4.0, "median_bond_angstrom": 1.621}}, "largest_force_left_ev_angstrom": 0.046, "structure_from_learned_potential": {"lattice_angstrom": [[12.318, 0.0, 0.0], [0.0, 12.318, 0.0], [0.0, 0.0, 12.318]], "sites_fractional": [["O", 0.8764, 0.8878, 0.9954], ["O", 0.3795, 0.9715, 0.4144], ["O", 0.2045, 0.0745, 0.5627], ["O", 0.1323, 0.5714, 0.0503], ["O", 0.9646, 0.5101, 0.6916], ["O", 0.7343, 0.1343, 0.3127], ["O", 0.3936, 0.822, 0.8438], ["Si", 0.3243, 0.3689, 0.6449], ["O", 0.5681, 0.4959, 0.2797], ["O", 0.573, 0.1097, 0.4273], ["O", 0.6871, 0.4695, 0.9533], ["O", 0.6884, 0.7133, 0.4883], ["O", 0.6278, 0.1762, 0.8417], ["O", 0.6168, 0.6107, 0.0989], ["Si", 0.2316, 0.3724, 0.874], ["O", 0.092, 0.9231, 0.9685], ["Si", 0.7324, 0.6847, 0.8091], ["Si", 0.2807, 0.7639, 0.8071], ["O", 0.0652, 0.8454, 0.5517], ["O", 0.1935, 0.8616, 0.7809], ["O", 0.0499, 0.0518, 0.1439], ["Si", 0.2769, 0.1677, 0.5058], ["Si", 0.3567, 0.9489, 0.2866], ["Si", 0.9278, 0.543, 0.898], ["Si", 0.6414, 0.2071, 0.3718], ["O", 0.0853, 0.7647, 0.3633], ["Si", 0.5638, 0.6147, 0.2189], ["O", 0.9903, 0.4034, 0.3577], ["O", 0.7028, 0.9874, 0.9091], ["Nb", 0.9965, 0.9192, 0.092], ["Si", 0.1543, 0.5997, 0.9243], ["Si", 0.1023, 0.713, 0.2452], ["O", 0.8119, 0.0946, 0.1171], ["O", 0.6388, 0.9439, 0.1572], ["O", 0.7766, 0.8093, 0.8199], ["O", 0.0719, 0.2523, 0.2727], ["Nb", 0.7591, 0.9956, 0.2385], ["O", 0.6486, 0.5056, 0.5355], ["O", 0.4459, 0.384, 0.1385], ["O", 0.3345, 0.3487, 0.9533], ["Si", 0.5132, 0.0861, 0.5388], ["O", 0.3597, 0.6481, 0.4047], ["Nb", 0.3405, 0.6475, 0.5629], ["O", 0.8862, 0.9217, 0.2131], ["O", 0.9181, 0.5638, 0.0303], ["O", 0.2266, 0.1921, 0.3853], ["Nb", 0.1424, 0.3451, 0.4035], ["O", 0.2565, 0.3354, 0.7509], ["O", 0.6914, 0.6565, 0.6882], ["O", 0.4997, 0.6456, 0.584], ["Si", 0.3433, 0.6917, 0.2822], ["Si", 0.5996, 0.0663, 0.9102], ["O", 0.8268, 0.6005, 0.8403], ["Si", 0.6665, 0.3533, 0.0111], ["Nb", 0.9693, 0.4984, 0.5539], ["O", 0.5857, 0.1481, 0.6315], ["O", 0.355, 0.8088, 0.5543], ["O", 0.5262, 0.8241, 0.4166], ["O", 0.1847, 0.6633, 0.5304], ["Si", 0.9785, 0.3429, 0.2411], ["O", 0.8405, 0.4164, 0.5268], ["O", 0.4783, 0.5173, 0.967], ["Si", 0.5523, 0.3809, 0.2181], ["Si", 0.9815, 0.0845, 0.7696], ["O", 0.0957, 0.4128, 0.5359], ["O", 0.2452, 0.179, 0.1347], ["O", 0.7195, 0.8911, 0.3537], ["O", 0.5603, 0.0919, 0.0344], ["Si", 0.0797, 0.728, 0.4896], ["Nb", 0.0706, 0.9991, 0.5378], ["O", 0.2264, 0.434, 0.3416], ["O", 0.3028, 0.6784, 0.7134], ["O", 0.5571, 0.2759, 0.2965], ["O", 0.1245, 0.3088, 0.9125], ["O", 0.2189, 0.5011, 0.8689], ["Si", 0.8127, 0.919, 0.8844], ["O", 0.0228, 0.4181, 0.1447], ["O", 0.4574, 0.9086, 0.0295], ["Nb", 0.5804, 0.2613, 0.725], ["O", 0.5461, 0.3198, 0.9617], ["Si", 0.407, 0.934, 0.9091], ["O", 0.9371, 0.4099, 0.8881], ["O", 0.1051, 0.0534, 0.8051], ["Si", 0.6291, 0.632, 0.5748], ["O", 0.2289, 0.7055, 0.9138], ["O", 0.8695, 0.2852, 0.1964], ["O", 0.2237, 0.6662, 0.235], ["O", 0.2889, 0.9943, 0.9147], ["O", 0.761, 0.2658, 0.9981], ["Si", 0.0192, 0.5444, 0.1119], ["O", 0.6296, 0.6649, 0.8913], ["O", 0.6568, 0.3698, 0.14], ["Si", 0.9942, 0.2921, 0.9033], ["O", 0.6813, 0.2952, 0.4623], ["O", 0.6344, 0.7033, 0.2835], ["Si", 0.7149, 0.3942, 0.5425], ["O", 0.0758, 0.8079, 0.1559], ["O", 0.0374, 0.6102, 0.8658], ["O", 0.4486, 0.3246, 0.6842], ["O", 0.2654, 0.2945, 0.5483], ["O", 0.0142, 0.6183, 0.2202], ["O", 0.9768, 0.0709, 0.6375], ["O", 0.4365, 0.6413, 0.205], ["O", 0.4001, 0.1486, 0.5388], ["Si", 0.4437, 0.3946, 0.0064], ["Si", 0.5232, 0.9892, 0.1108], ["O", 0.5069, 0.9624, 0.5769], ["Si", 0.6471, 0.785, 0.3858], ["Si", 0.8494, 0.2146, 0.0844], ["O", 0.4953, 0.0127, 0.8491], ["Nb", 0.1615, 0.122, 0.2281], ["O", 0.6887, 0.3473, 0.6686], ["O", 0.2362, 0.9931, 0.2672], ["O", 0.3587, 0.8216, 0.2662], ["O", 0.3339, 0.4891, 0.6001], ["O", 0.4453, 0.0142, 0.213], ["O", 0.8922, 0.9995, 0.8157], ["Si", 0.44, 0.883, 0.4941], ["Si", 0.1695, 0.9579, 0.8686], ["O", 0.9772, 0.6459, 0.5033], ["O", 0.962, 0.2103, 0.8033], ["Si", 0.6012, 0.5697, 0.976], ["O", 0.034, 0.0383, 0.4083], ["O", 0.96, 0.2261, 0.013]]}, "structure_after_r2scan": {"lattice_angstrom": [[12.321, -0.185, -0.175], [-0.185, 12.174, 0.107], [-0.175, 0.107, 12.493]], "sites_fractional": [["O", 0.874, 0.8925, 0.9945], ["O", 0.3861, 0.9757, 0.4059], ["O", 0.2168, 0.0706, 0.5641], ["O", 0.1338, 0.5807, 0.0507], ["O", 0.9693, 0.5052, 0.6913], ["O", 0.7341, 0.1329, 0.3085], ["O", 0.3906, 0.8318, 0.8363], ["Si", 0.3236, 0.368, 0.6485], ["O", 0.5645, 0.4874, 0.278], ["O", 0.5897, 0.1011, 0.4381], ["O", 0.6869, 0.4735, 0.9703], ["O", 0.6878, 0.7148, 0.4944], ["O", 0.6364, 0.1834, 0.8434], ["O", 0.6083, 0.6156, 0.1049], ["Si", 0.2301, 0.3698, 0.8737], ["O", 0.0906, 0.925, 0.9697], ["Si", 0.7298, 0.6803, 0.8112], ["Si", 0.2766, 0.7696, 0.8012], ["O", 0.0724, 0.8439, 0.5515], ["O", 0.1863, 0.8659, 0.7819], ["O", 0.0525, 0.0576, 0.1424], ["Si", 0.2838, 0.1683, 0.5036], ["Si", 0.3628, 0.9506, 0.2801], ["Si", 0.9274, 0.5402, 0.8972], ["Si", 0.6454, 0.2018, 0.3718], ["O", 0.0796, 0.7654, 0.3625], ["Si", 0.556, 0.6102, 0.2228], ["O", 0.9918, 0.4014, 0.3546], ["O", 0.7011, 0.9866, 0.9029], ["Nb", 0.9961, 0.9244, 0.0913], ["Si", 0.1558, 0.6005, 0.9249], ["Si", 0.0985, 0.7166, 0.2465], ["O", 0.8117, 0.092, 0.1161], ["O", 0.6397, 0.9373, 0.1564], ["O", 0.7751, 0.807, 0.8203], ["O", 0.0744, 0.2513, 0.2742], ["Nb", 0.7614, 0.9923, 0.2372], ["O", 0.6407, 0.5054, 0.5333], ["O", 0.4441, 0.3722, 0.137], ["O", 0.3339, 0.3397, 0.9503], ["Si", 0.5174, 0.0885, 0.5406], ["O", 0.3583, 0.6469, 0.4061], ["Nb", 0.3368, 0.6487, 0.5612], ["O", 0.8872, 0.9206, 0.211], ["O", 0.9201, 0.5595, 0.027], ["O", 0.2297, 0.1929, 0.3858], ["Nb", 0.1412, 0.3431, 0.4078], ["O", 0.2527, 0.3399, 0.7514], ["O", 0.6843, 0.6502, 0.6929], ["O", 0.4965, 0.6481, 0.5845], ["Si", 0.3417, 0.6904, 0.2844], ["Si", 0.604, 0.0706, 0.9096], ["O", 0.8252, 0.5961, 0.839], ["Si", 0.6649, 0.3516, 0.0198], ["Nb", 0.9732, 0.4978, 0.5556], ["O", 0.5835, 0.1493, 0.6392], ["O", 0.3492, 0.8103, 0.543], ["O", 0.53, 0.8296, 0.4228], ["O", 0.1803, 0.6562, 0.5239], ["Si", 0.9837, 0.3425, 0.2395], ["O", 0.8372, 0.4268, 0.5233], ["O", 0.4771, 0.513, 0.9698], ["Si", 0.5495, 0.3702, 0.2195], ["Si", 0.9804, 0.0844, 0.7657], ["O", 0.0923, 0.4048, 0.5374], ["O", 0.2495, 0.1929, 0.1411], ["O", 0.7235, 0.8876, 0.3528], ["O", 0.5713, 0.0922, 0.0332], ["Si", 0.078, 0.7277, 0.4875], ["Nb", 0.0768, 0.9993, 0.5427], ["O", 0.2263, 0.4372, 0.3514], ["O", 0.2959, 0.6873, 0.7068], ["O", 0.5527, 0.2637, 0.2987], ["O", 0.1217, 0.3044, 0.909], ["O", 0.219, 0.4996, 0.878], ["Si", 0.8103, 0.9193, 0.8822], ["O", 0.0319, 0.4189, 0.145], ["O", 0.4576, 0.9102, 0.0247], ["Nb", 0.5825, 0.2654, 0.7268], ["O", 0.5455, 0.3162, 0.9654], ["Si", 0.4052, 0.9406, 0.9064], ["O", 0.9344, 0.4068, 0.8857], ["O", 0.1032, 0.0579, 0.8076], ["Si", 0.6248, 0.6309, 0.5769], ["O", 0.2325, 0.7071, 0.9082], ["O", 0.8747, 0.2841, 0.191], ["O", 0.2185, 0.6701, 0.2404], ["O", 0.2879, 0.9981, 0.9146], ["O", 0.7598, 0.2691, 0.0017], ["Si", 0.0224, 0.5457, 0.1098], ["O", 0.6311, 0.6626, 0.8957], ["O", 0.6551, 0.3593, 0.1472], ["Si", 0.9909, 0.2888, 0.899], ["O", 0.6835, 0.297, 0.4573], ["O", 0.6234, 0.6996, 0.2929], ["Si", 0.7123, 0.3972, 0.538], ["O", 0.0755, 0.8147, 0.1588], ["O", 0.038, 0.6082, 0.8652], ["O", 0.4475, 0.3242, 0.6876], ["O", 0.2663, 0.2905, 0.5533], ["O", 0.0113, 0.6194, 0.215], ["O", 0.9808, 0.0699, 0.6358], ["O", 0.4279, 0.6331, 0.2096], ["O", 0.4112, 0.1589, 0.5216], ["Si", 0.4429, 0.3868, 0.0069], ["Si", 0.5277, 0.9881, 0.1071], ["O", 0.4982, 0.9647, 0.5807], ["Si", 0.6455, 0.7844, 0.3902], ["Si", 0.8506, 0.2137, 0.0819], ["O", 0.4927, 0.025, 0.85], ["Nb", 0.168, 0.127, 0.2295], ["O", 0.6901, 0.3487, 0.6629], ["O", 0.2427, 0.9945, 0.2578], ["O", 0.366, 0.8212, 0.2647], ["O", 0.3315, 0.4899, 0.6027], ["O", 0.4517, 0.0156, 0.2058], ["O", 0.8898, 0.9978, 0.8104], ["Si", 0.4395, 0.8861, 0.4903], ["Si", 0.1663, 0.9602, 0.8705], ["O", 0.9722, 0.648, 0.5055], ["O", 0.9568, 0.2098, 0.7979], ["Si", 0.5992, 0.5706, 0.9844], ["O", 0.041, 0.0404, 0.4143], ["O", 0.9563, 0.2213, 0.007]]}, "run_times": ["r²SCAN and HSE06 on the channel's crystal in our DFT code (4 atoms): 11 s on 16 vCPUs (Intel Xeon).", "melt, quench and vibrations of the glass with PET-MAD, 6 runs (124 atoms): 2,899 to 3,081 s each on 4 vCPUs (AMD EPYC).", "r²SCAN relaxation of the glass in our DFT code, 6 runs (124 atoms): 140 to 520 s each on 16 vCPUs (AMD EPYC, Intel Xeon).", "levels of the glass in our DFT code, once with HSE06 and twice with dielectric-dependent PBE0, 6 runs (124 atoms): 265 to 949 s each on 16 vCPUs (AMD EPYC, Intel Xeon).", "melt and quench of the insulator on the channel with PET-MAD, 10 runs (301 atoms): 733 to 3,755 s each on 16 vCPUs (AMD EPYC, Intel Xeon).", "r²SCAN relaxation of the stack in our DFT code, 10 runs (391 atoms): 423 to 1,255 s each on 16 vCPUs (AMD EPYC, Intel Xeon)."]}